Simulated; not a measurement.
{"formula": "TlSnCl3", "space_group": "Cmcm", "property": "band gap", "method": {"name": "HSE06, without phonons or spin–orbit coupling, but for the values that name the coupling", "program": "dft", "known_error": "In our tests on 150 semiconductors to which it gave 1 to 4 eV, HSE06 missed the measured gap by 0.3 eV on average, and was up to about 1 eV too narrow in ionic ones."}, "notes": ["HSE06's band edges were sought on its k-mesh, at points where the ground state's bands lie at or near their edges, and where its own levels pointed to a narrower gap. So a place that symmetry doesn't fix is usually taken from those bands, and is only rough.", "The change that spin–orbit coupling makes to the gap is from HSE06 made self-consistent with it.", "If this is a halide perovskite, its gap with the coupling is far too narrow: in our tests by 0.5 eV with germanium, and in static cubic cells by 1.1 to 2.1 with tin and 1.5 with lead.", "Coordinates of k are in the reciprocal axes of the conventional cell."], "values": {"band_gap_eV": 2.59, "gap_type": "indirect", "valence_top_at": "near k = (0.28, 0, 0)", "conduction_bottom_at": "zone-boundary point k = (0, 1, 0)", "least_direct_gap_eV": 2.9, "least_direct_gap_at": "zone-boundary point k = (0, 1, 0)", "band_gap_with_spin_orbit_eV": 2.48, "least_direct_gap_with_spin_orbit_eV": 2.79}, "structure": {"cell": {"a": 4.185, "b": 13.052, "c": 10.615}, "sites": [["Tl", "4c", 0, 0.2497, 0.25], ["Sn", "4a", 0, 0, 0], ["Cl", "4c", 0, 0.932, 0.25], ["Cl", "8f", 0, 0.3581, 0.5519]], "relaxed_in": "r²SCAN+rVV10", "starting_structure": "a calculated one from the Open Quantum Materials Database"}, "ground_state": {"method": "r²SCAN+rVV10", "program": "dft", "energy_above_hull_meV_per_atom": 33, "band_gap_eV": 2.09, "band_gap_with_spin_orbit_eV": 1.98, "magnetic_order": "none"}, "notes_on_the_results": {"notes": ["The remaining notes are on the crystal's structure and ground state.", "Another structure of this formula, one built by analogy with a form of CsSnCl₃, in space group P2_1/c, lies 23 meV per atom below the crystal."]}, "run_times": {"this_property": ["HSE06 single point with band energies, 2 runs (10 atoms): 13 s (12 k-points, bands at 1 k-point) and 24 s (48 k-points, bands at 2 k-points) on 16 vCPUs (Intel Xeon).", "HSE06+SOC single point with band energies (10 atoms, 12 k-points, bands at 1 k-point): 40 s on 16 vCPUs (Intel Xeon).", "Together these used 21 vCPU-minutes."]}}